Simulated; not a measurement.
{"formula": "BaSrMgSb2", "space_group": "Cmc2_1", "property": "Seebeck coefficient against doping and temperature", "of": {"carriers": "holes"}, "method": {"name": "Boltzmann equation at a constant relaxation time, on r²SCAN's bands with spin–orbit coupling and without rVV10", "program": "The DFT code and BoltzTraP2 26.3.1", "known_error": "In our tests on 18 doped crystals with gaps under 1 eV in r²SCAN, it missed 76 measured coefficients by 24 μV/K in the median, and nine in ten by under 100. Our checks add no k-points between the lines that a note describes, so a value can occasionally be off by several times what they show, above all where many bands cross near an edge, as in a supercell."}, "notes": ["Each mass is that of one parabolic band with as many holes and the same conductivity or Seebeck coefficient. Those are of the holes alone, and count the undoped crystal's own among them.", "The values without an axis are for grains of all orientations side by side.", "While one sign of carrier conducts, the coefficient depends on how the relaxation time changes with energy, and not on its length. The second set of values has scattering in proportion to the density of states, which in doped crystals missed measurements by more, nearly always falling short, and sometimes had the wrong sign.", "Doping only moves the Fermi level in the static crystal's bands, which is crude at 10²¹ per cm³. Phonon drag and polarons are left out, and whether the crystal can be so doped or so heated isn't calculated.", "The remaining notes are on the crystal's structure and ground state.", "Without spin–orbit coupling, a narrow gap in r²SCAN+rVV10 of a compound of Sb, Te, Hg or Tl can be too wide as well as too narrow.", "With spin–orbit coupling a gap in r²SCAN+rVV10 is usually too narrow, so it needn't be nearer the real one than the gap without."], "caution": "Some of these results are doubtful; see the notes after them.", "structure": {"cell": {"a": 4.859, "b": 18.619, "c": 7.819}, "sites": [["Ba", "4a", 0, 0.2013, 0], ["Sr", "4a", 0, 0.0248, 0.3027], ["Mg", "4a", 0, 0.4072, 0.1441], ["Sb", "4a", 0, 0.1652, 0.5544], ["Sb", "4a", 0, 0.4401, 0.5157]], "relaxed_in": "r²SCAN+rVV10", "starting_structure": "a calculated one, made by putting other elements into a structure from the Materials Project or the Crystallography Open Database and relaxing it with the learned potential PET-OMat"}, "values": {"net_doping_per_cm3": [1e+18, 1e+19, 1e+20, 1e+21], "seebeck_coefficient_microvolt_per_K": {"300 K": [391, 202, 85, 25], "600 K": [508, 316, 157, 49], "900 K": [309, 385, 210, 72]}, "seebeck_coefficient_with_scattering_by_density_of_states_microvolt_per_K": {"300 K": [337, 145, 17, 4], "600 K": [423, 230, 68, 8], "900 K": [141, 286, 116, 15]}, "seebeck_coefficient_by_axis_microvolt_per_K": {"a": {"300 K": [407, 218, 99, 26], "600 K": [529, 338, 173, 54], "900 K": [116, 398, 225, 82]}, "b": {"300 K": [399, 211, 93, 27], "600 K": [520, 327, 163, 55], "900 K": [367, 394, 216, 80]}, "c": {"300 K": [382, 193, 73, 22], "600 K": [494, 301, 144, 41], "900 K": [462, 372, 197, 58]}}, "conductivity_over_relaxation_time_1e18_per_ohm_m_s": {"300 K": [0.066, 0.64, 4.9, 29], "600 K": [0.053, 0.52, 4.5, 28], "900 K": [0.065, 0.44, 3.9, 26]}, "conductivity_over_relaxation_time_by_axis_1e18_per_ohm_m_s": {"a": {"300 K": [0.048, 0.48, 4.5, 32], "600 K": [0.045, 0.45, 4.3, 31], "900 K": [0.077, 0.41, 3.9, 29]}, "b": {"300 K": [0.031, 0.31, 2.7, 16], "600 K": [0.027, 0.27, 2.5, 16], "900 K": [0.034, 0.24, 2.2, 15]}, "c": {"300 K": [0.12, 1.1, 7.5, 39], "600 K": [0.087, 0.84, 6.7, 37], "900 K": [0.085, 0.66, 5.7, 33]}}, "undoped_seebeck_coefficient_microvolt_per_K": {"600 K": -159, "900 K": -139}, "undoped_seebeck_coefficient_with_scattering_by_density_of_states_microvolt_per_K": {"600 K": -276, "900 K": -253}, "undoped_seebeck_coefficient_by_axis_microvolt_per_K": {"a": {"600 K": -462, "900 K": -338}, "b": {"600 K": -70, "900 K": -56}, "c": {"600 K": 322, "900 K": 204}}, "undoped_conductivity_over_relaxation_time_1e18_per_ohm_m_s": {"600 K": 0.0028, "900 K": 0.055}, "undoped_conductivity_over_relaxation_time_by_axis_1e18_per_ohm_m_s": {"a": {"600 K": 0.0045, "900 K": 0.093}, "b": {"600 K": 0.0013, "900 K": 0.026}, "c": {"600 K": 0.0026, "900 K": 0.047}}, "undoped_carriers_of_each_sign_per_cm3": {"600 K": 2.1e+16, "900 K": 4.6e+17}, "fermi_level_below_the_valence_band_top_eV": {"300 K": [-0.06, 0.01, 0.13, 0.4], "600 K": [-0.18, -0.05, 0.1, 0.38], "900 K": [-0.31, -0.15, 0.06, 0.37]}, "conductivity_mass_in_electron_masses": {"300 K": [0.43, 0.44, 0.58, 0.97], "600 K": [0.53, 0.54, 0.63, 1.0], "900 K": [0.64, 0.65, 0.71, 1.1]}, "seebeck_mass_in_electron_masses": {"300 K": [0.45, 0.46, 0.64, 0.82], "600 K": [0.57, 0.58, 0.7, 0.82], "900 K": [0.68, 0.69, 0.75, 0.82]}, "highest_power_factor_over_relaxation_time_1e10_W_per_m_K2_s": {"300 K": 4.1, "600 K": 12, "900 K": 20}, "doping_at_that_power_factor_per_cm3": {"300 K": 2e+20, "600 K": 2e+20, "900 K": 3e+20}, "seebeck_coefficient_at_that_power_factor_microvolt_per_K": {"300 K": 66, "600 K": 116, "900 K": 145}, "with_a_coefficient_of_at_least_100_microvolt_per_K": {"highest_power_factor_over_relaxation_time_1e10_W_per_m_K2_s": {"300 K": 3.1}, "doping_at_that_power_factor_per_cm3": {"300 K": 6e+19}, "seebeck_coefficient_at_that_power_factor_microvolt_per_K": {"300 K": 100}}, "gap_of_these_bands_eV": 0.73}, "ground_state": {"method": "r²SCAN+rVV10", "program": "dft", "energy_above_hull_meV_per_atom": 0, "magnetic_order": "none"}, "notes_on_the_results": {"notes": ["The undoped crystal's own electrons and holes change the coefficient by 10 μV/K or more up to 10¹⁸ per cm³ at 900 K, and the second set's often at heavier doping and lower temperature too. Those values hang on the gap, and on giving electrons and holes the same relaxation time. r²SCAN usually makes a gap too narrow. HSE06 gives these bands a gap of 0.86 eV.", "The bands have a gap of 0.73 eV, against a gap of 0.86 eV without spin–orbit coupling.", "Within 0.3 eV of their top, the valence bands have maxima at Γ (one valley) and at Γ (one valley, 0.14 eV lower).", "The sums count the calculated bands' states within 1.2 eV of the band edges, with BoltzTraP2's limit on the Fermi function's argument (fd._FD_XMAX) set to 60. For the second set, our script finds the mean squared velocity at each energy in bins of 0.005 meV, on up to eight randomly shifted k-meshes.", "BoltzTraP2 interpolated the bands from 305 k-points that symmetry leaves distinct, and misses further points near the edges by about 1 meV. The crystal's lattice planes lie up to 9.3 Å apart, so each k-point near a band edge was put on a line of 16 across the zone, at right angles to those planes. As a check, the sums were repeated with lines of half as many, and with a Fourier series that is smoother from one line to the next, each time with other random shifts. That changes the given tables of Seebeck coefficients and conductivities by 2% or less, with a coefficient's size taken as at least 86 μV/K and at most 500.", "The undoped values hang on the gap, and the coefficient above all on the assumption that electrons and holes have the same relaxation time. At 600 K they hold only for a perfect crystal, since a real one's defects can outnumber so few carriers. At 300 K so few carriers cross the gap that they aren't given.", "The highest power factor is sought among the dopings of 10¹⁷ to 10²¹ per cm³ that give the coefficient the carriers' own sign, and leave the Fermi level within 0.5 eV of the gap. At 300 K its coefficient is under 100 μV/K in size, so the carriers' own conduction of heat would leave a poor thermoelectric."]}, "run_times": {"this_property": ["r²SCAN single point, 2 runs (10 atoms): 13 s (36 k-points) and 25 s (144 k-points) on 4 vCPUs (AMD EPYC).", "r²SCAN single point with band energies (10 atoms, 80 k-points, bands at 102 k-points): 17 s on 16 vCPUs (AMD EPYC).", "r²SCAN single point with band energies, 2 runs (10 atoms, 80 k-points): 25 s (bands at 7 k-points) and 30 s (bands at 23 k-points) on 4 vCPUs (AMD EPYC).", "r²SCAN+SOC single point with band energies, 3 runs (10 atoms, 48 k-points): from 29 s (bands at 34 k-points) to 61 s (bands at 84 k-points) on 16 vCPUs (AMD EPYC), summing to 2.4 min.", "r²SCAN+SOC single point with band energies (10 atoms, 48 k-points, bands at 162 k-points): 2.0 min on 16 vCPUs (Intel Xeon).", "BoltzTraP2, band interpolation and Boltzmann transport, 3 runs (10 atoms, 14 bands): from 10 s (305 irreducible k-points) to 13 s (222 irreducible k-points) on 4 vCPUs (AMD EPYC), summing to 36 s.", "BoltzTraP2, band interpolation and search for valleys (10 atoms, 14 bands, 149 irreducible k-points): 2 s on 4 vCPUs (Intel Xeon).", "Together these used 83 vCPU-minutes."]}}